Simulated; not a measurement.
{"formula": "CaPaMo2O8", "space_group": "I-4", "property": "refractive index and optical absorption", "method": {"name": "r²SCAN+U by independent particles, moved to HSE06's gap, without excitons, local fields, phonons or spin–orbit coupling", "program": "dft", "known_error": "We have no test on magnets, and in our tests on 54 other crystals with direct gaps over 1.2 eV, it missed the refractive index measured below the gap by 3% on average."}, "notes": ["In a magnet one shift for all transitions is crude, and those within an ion's own shell, which colour many such crystals, are missing. With Pa, spin–orbit coupling could lower the edge by anything from almost nothing to about 1.2 eV, and no value from this spectrum is corrected for that. If p, d or f levels of Pa form a band edge, spin–orbit coupling mixes them, which can brighten a weak or forbidden transition, though not one that parity forbids. r²SCAN+U misplaces the f levels of Pa, so the transitions from or to them are unreliable.", "Spin–orbit coupling, which is left out, may change the gap and this spectrum.", "The onsets share the error of HSE06's gap. In our one test on a magnet of a 4d or 5d metal HSE06's gap was about 2 eV wider than the measured one, and in 44 magnetic insulators of 3d metals it missed by 0.7 eV on average.", "Coordinates of k are in the reciprocal axes of the conventional cell.", "The remaining notes are on the crystal's structure and ground state.", "Few compounds of Pa have been made, so a missing competing phase is likelier than usual.", "The gap in r²SCAN+U may be too narrow, but a U on Mo or W can also open a gap in a crystal that is really a metal.", "r²SCAN+U can choose the wrong magnetic order, or give one to a crystal that really has none."], "caution": "Some of these results are doubtful; see the notes after them.", "values": {"refractive_index_at_long_wavelengths": 2.48, "electronic_permittivity": 6.16, "refractive_index_at_589_nm": 3.06, "refractive_index_at_589_nm_by_polarisation": {"across c": 3.03, "along c": 3.13}, "birefringence_at_long_wavelengths": 0.046, "birefringence_at_589_nm": 0.101, "abbe_number": null, "onset_of_direct_absorption_at_1_per_μm_eV": 1.57, "onset_above_band_gap_eV": 0.18, "onset_of_direct_absorption_at_10_per_μm_eV": 2.2, "direct_absorption_at_589_nm_per_μm": 3.3, "efficiency_of_an_ideal_solar_cell_0.5_μm_thick_by_direct_absorption_percent": 23.7}, "structure": {"cell": {"a": 5.202, "c": 10.913}, "sites": [["Ca", "2a", 0, 0, 0], ["Pa", "2c", 0, 0.5, 0.25], ["Mo", "2b", 0, 0, 0.5], ["Mo", "2d", 0, 0.5, 0.75], ["O", "8g", 0.1857, 0.2401, 0.4098], ["O", "8g", 0.2008, 0.7584, 0.8364]], "relaxed_in": "r²SCAN+U (U = 2.7 eV on Mo)", "starting_structure": "a calculated one from the Alexandria database"}, "ground_state": {"method": "r²SCAN+U", "program": "dft", "energy_above_hull_meV_per_atom": 134, "magnetic_order": "ferromagnetic"}, "notes_on_the_results": {"notes": ["Every transition is moved up by 0.45 eV, which makes the least direct gap 1.54 eV, as in HSE06. The band gap in HSE06 is 1.39 eV, and without phonons nothing is absorbed between the two.", "The transition across r²SCAN+U's least direct gap, at a point near k = (0.16, 0.6, 0), is weak: its Kane energy 2|p|²/m is 0.01 eV, as a mean over polarisations (0.02 across c and 0.00 along c). No transition at that point up to 3.0 eV higher has a mean Kane energy of 1 eV.", "The polarisations' onsets lie close together: their spread, from where one reaches 1 per μm to where all do, is 0.01 eV.", "Up to 9 eV, the mean ε₂, smoothed by 0.1 eV, has peaks of 1.7 at 1.7 eV, 4.4 at 2.4 eV, 4.8 at 4.8 eV and 6.0 at 8.0 eV.", "Light of 589 nm lies above the direct gap, so the index there is the real part of a complex one, which we haven't tested and which can change fast with the wavelength. The mean index doesn't rise from 656 nm to 486, where it is 2.51 and 2.09, so it has no Abbe number.", "Sunlight (AM1.5G) offers 33.3 mA/cm² above the band gap of 1.39 eV, of which a film 500 nm thick on a mirror, with no reflection at its front, absorbs 23.7 by direct transitions. With only the radiative loss of a perfect absorber with that gap, a film's efficiency would be 23.7%.", "HSE06 can hold up moments and open a false gap in a compound of a 4d or 5d metal that is really a metal, as many ruthenates and molybdates are."]}, "run_times": {"this_property": ["HSE06 single point with band energies, 2 runs (12 atoms, 4×4×4 k-mesh, bands at 3 k-points, spin-polarised): 85 to 88 s each on 16 vCPUs (Intel Xeon).", "PBEsol+U single point, 2 runs (12 atoms, 16 k-points, spin-polarised): 7 to 10 s each on 4 vCPUs (Intel Xeon).", "PBEsol+U search for the lowest filling of the orbitals (12 atoms, 16 k-points, spin-polarised, light settings): 68 s on 4 vCPUs (Intel Xeon).", "r²SCAN+U single point with independent-particle optics, 2 runs (12 atoms, 256 k-points, spin-polarised): 98 s (1 k-point for the optics, 43 empty bands) and 17 min (61 empty bands, k·p interpolation between the k-points) on 4 vCPUs (Intel Xeon).", "Together these used 2.1 vCPU-hours."]}}